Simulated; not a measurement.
{"formula": "HfZr2P", "space_group": "Cmcm", "property": "electric field gradients and quadrupole couplings", "method": {"name": "r²SCAN", "program": "dft", "known_error": "In our tests on 74 crystals, 83 quadrupole couplings of various elements lay typically 10% from the measured ones, and within 25% four times in five, though small ones can be far off."}, "notes": ["The gradients are for atoms at rest. Vzz is the tensor's principal value of largest size. A coupling is the size of eQVzz/h, for the isotope's tabulated quadrupole moment Q (Stone, IAEA, INDC(NDS)-0833, 2021).", "Spin–orbit coupling is left out, which can move the gradients at and beside Hf. In our tests it moved some heavy elements' by next to nothing, and Bi's in Bi₂Se₃ by over half."], "caution": "Some of these results are doubtful; see the notes after them.", "values": {"sites": {"Hf": {"Vzz_1e21_V_per_m2": 16.1, "asymmetry": 0.76, "Vzz_axis": "along b (towards a neighbouring P)", "isotope": "177Hf", "quadrupole_coupling_size_MHz": 1310, "highest_NQR_line_MHz": 263}, "Zr": {"Vzz_1e21_V_per_m2": 1.57, "asymmetry": 0.2, "isotope": "91Zr", "quadrupole_coupling_size_MHz": 6.67, "highest_NQR_line_MHz": 1.99}, "P": {"Vzz_1e21_V_per_m2": 2.24, "asymmetry": 0.61}}}, "structure": {"cell": {"a": 3.571, "b": 10.411, "c": 8.492}, "sites": [["Hf", "4c", 0, 0.065, 0.25], ["Zr", "8f", 0, 0.3624, 0.0436], ["P", "4c", 0, 0.7677, 0.25]], "relaxed_in": "r²SCAN", "starting_structure": "a calculated one from the Alexandria database"}, "ground_state": {"method": "r²SCAN", "program": "dft", "energy_above_hull_meV_per_atom": 46, "magnetic_order": "none"}, "notes_on_the_results": {"notes": ["At Zr and P, a coarser mesh of k-points may change the gradient by up to a quarter, or by 0.04 × 10²¹ V/m² where it is small."]}, "run_times": {"this_property": ["r²SCAN single point with electric field gradients, 2 runs (8 atoms): 13 s (1,176 k-points) and 20 s (2,520 k-points) on 16 vCPUs (AMD EPYC)."]}}